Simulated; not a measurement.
{"formula": "Cs4Ge3Br10", "space_group": "I4/mmm", "property": "spin–orbit splittings at the band edges", "method": {"name": "r²SCAN with spin–orbit coupling", "program": "dft", "known_error": "In our tests on 11 semiconductors with no atom heavier than tellurium, r²SCAN's split-off energies were typically 5% under the measured ones (in Carrier and Wei, arXiv:cond-mat/0403409), while its gaps are usually too narrow, and its spin splittings have had only one test against measurement (Sakano et al., arXiv:1205.3005)."}, "notes": ["The bands, and so the gap, were made self-consistent with spin–orbit coupling, with no atom moved.", "The crystal has an inversion, which with time reversal keeps every level twofold, so no band's spins are split.", "Coordinates of k are in the reciprocal axes of the conventional cell."], "caution": "The crystal's structure or ground state is in some doubt; see the notes after the results.", "structure": {"cell": {"a": 5.488, "c": 39.646}, "sites": [["Cs", "4e", 0, 0, 0.2999], ["Cs", "4e", 0, 0, 0.4322], ["Ge", "2a", 0, 0, 0], ["Ge", "4e", 0, 0, 0.1405], ["Br", "4c", 0, 0.5, 0], ["Br", "4e", 0, 0, 0.0694], ["Br", "4e", 0, 0, 0.2096], ["Br", "8g", 0, 0.5, 0.138]], "relaxed_in": "r²SCAN+rVV10", "starting_structure": "a calculated one from the Alexandria database"}, "values": {"r²SCAN_gap_without_the_coupling_eV": 0.94, "r²SCAN_gap_with_the_coupling_eV": 0.86, "valence_top_at": "zone-boundary point k = (0.5, 0.5, 0)", "conduction_bottom_at": "zone-boundary point k = (0.5, 0.5, 0)", "valence_spin_splitting_meV": 0, "valence_spin_splitting_coefficient_α_eV_Å": 0, "conduction_spin_splitting_meV": 0, "conduction_spin_splitting_coefficient_α_eV_Å": 0}, "ground_state": {"method": "r²SCAN+rVV10", "program": "dft", "energy_above_hull_meV_per_atom": 8, "magnetic_order": "none"}, "notes_on_the_results": {"notes": ["Without the coupling, neither edge is a threefold level that lies clear of the other bands, so no split-off energy is given.", "The remaining notes are on the crystal's structure and ground state.", "At its size, the gap in r²SCAN+rVV10 is typically 20 to 40% too narrow, by our tests, and can be under half the real one."]}, "run_times": {"this_property": ["r²SCAN single point, 2 runs (17 atoms): 14 s (25 k-points) and 25 s (81 k-points) on 4 vCPUs (Intel Xeon).", "r²SCAN single point with band energies (17 atoms, 25 k-points, bands at 30 k-points): 9 s on 16 vCPUs (AMD EPYC).", "r²SCAN single point with band energies, 3 runs (17 atoms, 25 k-points): from 14 s (bands at 5 k-points) to 21 s (bands at 7 k-points) on 4 vCPUs (Intel Xeon), summing to 56 s.", "r²SCAN+SOC single point with band energies (17 atoms, 25 k-points, with a search for the band edges over many further k-points): 22 s on 16 vCPUs (Intel Xeon).", "Together these used 15 vCPU-minutes."]}}